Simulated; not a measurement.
{"formula": "SrSb2", "space_group": "P2_1/m", "property": "optical response and colour of a metal", "method": {"name": "r²SCAN+rVV10", "program": "dft", "known_error": "In our tests on 21 metals, its reflectance near 633 nm missed the measured one by 4 percentage points in the median, but by 19 to 28 in copper, TiN and AuAl₂, and in an earlier test by 38 in VN."}, "notes": ["The spectrum is that of independent particles, without local fields or spin–orbit coupling. The free electrons' damping isn't calculated, but taken as 0.1 eV. The transitions between bands are smeared by 0.1 eV, and their lifetimes, which would smooth peaks and dips, are left out.", "A reflectance is a flat surface's at normal incidence, and the colour is that of its mirror reflection in daylight. They and ε are means over polarisations. The film is free-standing and has that mean ε, and the sunlight is AM1.5G. The sphere is far smaller than the wavelength, and a value for a range is a mean over photon energy. The dip is the lowest clear local minimum from 390 to 750 nm, and its place is only rough."], "caution": "The crystal's structure or ground state is in some doubt; see the notes after the results.", "structure": {"cell": {"a": 4.907, "b": 4.296, "c": 9.225, "beta": 100.89}, "sites": [["Sr", "2e", 0.1014, 0.25, 0.2143], ["Sb", "2e", 0.4372, 0.25, 0.8908], ["Sb", "2e", 0.6883, 0.25, 0.4808]], "relaxed_in": "r²SCAN+rVV10", "starting_structure": "a calculated one from the Materials Project"}, "values": {"unscreened_plasma_energy_of_free_electrons_eV": null, "polarisation_of_plasmon_and_onset": "none, as they are those of the mean ε", "lowest_plasmon_eV": null, "interband_onset_eV": null, "reflectance_percent": {"450 nm": 51, "550 nm": 47, "633 nm": 46, "650 nm": 46}, "permittivity_at_633_nm": {"ε1": 9.8, "ε2": 17}, "dip_in_reflectance": {"wavelength_nm": 600, "reflectance_percent": 46}, "interband_ε2": {"0.5 eV": 10, "0.75 eV": 8.7, "1 eV": 13, "1.25 eV": 21, "1.5 eV": 20, "2 eV": 17, "3 eV": 15, "5 eV": 7.8}, "colour_CIELAB": {"L*": 74, "a*": 0, "b*": -4, "C*": 4}, "sunlight_absorbed_by_an_opaque_piece_percent": 52, "daylight_through_a_10_nm_film_percent": 24, "width_of_hyperbolic_range_eV": 0.0, "absorption_of_a_small_sphere_in_water_um2_per_um3": {"400 to 700 nm": 12, "700 to 1350 nm": 3.2}, "mean_interband_ε2_from_800_to_2500_nm": 15}, "ground_state": {"method": "r²SCAN+rVV10", "program": "dft", "energy_above_hull_meV_per_atom": 0, "magnetic_order": "none"}, "notes_on_the_results": {"notes": ["In this method it is a semimetal, whose few free carriers depend on how the Fermi level is smeared. Their plasma energy comes out about 0.4 eV (0.5 along b, 0.3 perpendicular to the bc plane and 0.2 along c), which is too rough to count as a value, and the plasmon gets none either.", "Up to 8 eV, the mean ε₂ of the transitions between bands has local peaks of 22 at 1.4 eV and 21 at 2.5 eV. It is already over 1 at 0.3 eV, the lowest energy that is looked at, so no onset is given.", "At 633 nm, by axis, ε is 6.3 + 24i along b, 7.5 + 16i along c and 16 + 10i perpendicular to the bc plane. Depending on the polarisation, the reflectance runs from 40 to 53%, a contrast of 13 points.", "The absorption of a small sphere of it in water has no strong, clear peak between 0.5 and 5 eV, but rises to 68 μm² per μm³ by 5 eV. The sphere's plasmon needs ε₁ near −3.5 and a small ε₂.", "From 2.65 eV to 4.54 eV, ε₁ is negative for one polarisation and positive for another. But to count as hyperbolic it has to be larger in size than ε₂ in both, and no such range is 0.05 eV wide. Within that stretch it comes nearest at 3.96 eV, where ε is −5.4 + 11i along b and 3.3 + 8.9i nearly perpendicular to the bc plane.", "The remaining notes are on the crystal's structure and ground state.", "Learned potentials relaxed some other structures of this formula and put them higher, and DFT didn't calculate them, so one may still be lower.", "The ground state's bands, in r²SCAN+rVV10, touch or overlap only slightly, and that functional can close a real gap."]}, "run_times": {"this_property": ["r²SCAN+rVV10 single point with independent-particle optics (6 atoms, 168 k-points, 62 empty bands): 37 min on 4 vCPUs (AMD EPYC)."]}}